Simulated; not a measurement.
{"material": "amorphous Si₁₅Se₈₅", "family": "infrared chalcogenide glasses", "design": {"base": "Se", "second": "Si", "second_percent": 15, "third": null, "third_percent": 0, "fourth": null, "fourth_percent": 0}, "nominal_atomic_percent": {"Se": 85.0, "Si": 15.0}, "method": "One cell of this glass, which learned potentials quenched from the melt and DFT then relaxed. One cell's values scatter about the glass's. The melts were cooled under a load, which was chosen to bring six trial glasses near their measured densities. So fast a quench leaves more disorder than a real glass has, and the composition may really crystallise or unmix. VASP then calculated the cells in r²SCAN+rVV10 at one k-point, without spin. A cell counts as relaxed if no force is over 0.15 eV/Å. A learned potential proposes how the ions follow a strain or a field, and directions in which it slides are pinned. That can leave one cell's modulus a fifth too high. The moduli are Voigt's averages, an upper bound. Neighbours are counted within 0.4 Å of the sum of their covalent radii but not across four-membered rings, and their means are over the atoms. The mean bond length averages each kind of bond's median. The formation energy is from the elements' crystals and molecules, whose runs had their own cutoff and k-meshes, with no correction. The electrons' responses are plain r²SCAN's. The spectrum is of independent electrons on a finer mesh, with the empty bands raised by HSE06's shift. Tauc's line is fitted where α is 100,000 to 400,000 per cm. The index is at 1550 nm, from that spectrum alone. The index leaves out the defects' absorption, below the Tauc gap or under 0.25 eV in r²SCAN. A nearly gapless cell's index can be a fifth from the others'.", "check_against_measurements": {"summary": "Against measurements on chalcogenide films and glasses, this method's mean error, and its root-mean-square error in a change, were: density 3% low and 4% (32 cases, and 1 with no value); Young's modulus 14% low and 20% (32 cases); index 7% high and 11% (18 cases); dielectric constant κ 4% high and 24% (8 cases, and 2 with no value); Tauc gap 22% low and 29% (27 cases). Over amorphous materials of all sorts, they were 1% high and 2% for 50 bond lengths, and 1% high and 13% for 53 coordination numbers. Between like materials the Tauc gap did no better than predicting no change. There were too few cases to judge dielectric constant κ. No formation energy or thermal conductivity was compared.", "properties": {"density": {"bar": "met", "least_change_taken_as_resolved": "10%"}, "Young's modulus": {"bar": "missed, with an error in a change of 20%, against a bar of 13% and 44% for predicting no change", "least_change_taken_as_resolved": "22%"}, "refractive index": {"bar": "missed, with an error in a change of 11%, against a bar of 3.5% and 22% for predicting no change", "least_change_taken_as_resolved": "13%"}, "mean bond length": {"bar": "missed, with an error in a change of 2.7% among films, against a bar of 2% and 22% for predicting no change", "least_change_taken_as_resolved": "4%"}, "mean coordination number": {"bar": "missed, with an error in a change of 13% (15% among films), against a bar of 10% and 69% for predicting no change", "least_change_taken_as_resolved": "17%"}}, "failed": {"Tauc gap, between like materials": "an error in a change of 29%, against a bar of 9% and 24% for predicting no change"}}, "atoms_in_the_cell": {"Se": 85, "Si": 15}, "density_g_per_cm3": 3.884, "youngs_modulus_gpa": 11.887, "mean_coordination": 2.3, "mean_bond_length_angstrom": 2.327, "formation_energy_ev_per_atom": -0.133, "static_dielectric_constant": 7.547, "refractive_index": 2.428, "tauc_gap_ev": 1.633, "bulk_modulus_gpa": 10.338, "shear_modulus_gpa": 4.543, "electronic_dielectric_constant": 6.175, "hse06_gap_between_levels_at_gamma_ev": 1.205, "failures": [], "structure_from_the_learned_potential": {"cubic_cell_side_angstrom": 14.446, "positions_angstrom": {"Se": [[6.777, 6.743, 5.505], [9.11, 0.064, 10.024], [9.201, 5.593, 10.653], [4.197, 4.645, 3.276], [13.388, 8.284, 2.81], [11.162, 13.681, 2.552], [1.586, 1.688, 9.406], [10.021, 5.146, 5.928], [5.32, 5.421, 11.31], [7.969, 8.81, 12.57], [3.433, 8.446, 8.865], [5.922, 14.244, 7.299], [5.524, 0.085, 14.081], [14.303, 2.362, 5.518], [10.858, 0.647, 13.035], [5.924, 10.597, 6.303], [12.887, 2.791, 14.224], [0.675, 12.57, 9.834], [4.367, 12.28, 11.119], [5.369, 5.436, 6.885], [2.425, 9.543, 7.055], [7.819, 4.935, 14.203], [3.235, 8.459, 5.154], [11.827, 5.709, 4.585], [6.745, 2.345, 2.458], [14.16, 11.452, 6.604], [3.694, 2.611, 9.194], [11.665, 11.106, 9.314], [9.124, 8.429, 3.328], [1.496, 10.641, 3.048], [14.081, 0.208, 4.575], [9.042, 12.553, 6.947], [4.304, 8.384, 2.085], [6.951, 4.183, 8.125], [13.704, 9.832, 14.075], [9.398, 13.483, 12.137], [11.639, 2.681, 3.121], [2.041, 8.829, 12.133], [11.12, 6.092, 0.776], [7.911, 8.119, 1.31], [2.598, 7.217, 0.975], [7.079, 10.887, 13.252], [6.708, 7.838, 9.145], [8.51, 8.883, 10.301], [12.583, 0.286, 11.447], [5.145, 1.583, 10.767], [5.462, 1.688, 5.935], [11.963, 9.2, 1.002], [9.754, 4.238, 0.951], [2.162, 2.61, 5.45], [9.419, 9.079, 6.985], [0.814, 4.263, 2.285], [14.272, 3.219, 12.385], [6.062, 6.795, 1.667], [14.011, 12.148, 0.071], [9.194, 3.214, 10.544], [13.331, 8.009, 7.507], [1.747, 7.386, 10.052], [13.692, 6.828, 12.493], [2.197, 0.374, 13.075], [4.375, 8.498, 12.353], [9.007, 1.323, 5.192], [1.51, 5.58, 8.033], [1.823, 14.01, 8.36], [3.992, 3.59, 13.963], [6.551, 13.285, 3.731], [1.452, 6.919, 4.65], [3.373, 12.002, 3.107], [12.099, 11.319, 5.464], [12.211, 8.068, 4.822], [14.15, 1.054, 0.896], [7.571, 2.898, 12.965], [3.509, 11.436, 14.374], [14.162, 12.046, 2.403], [10.936, 2.872, 8.827], [3.188, 12.94, 5.3], [8.834, 10.75, 3.713], [11.711, 5.769, 12.886], [12.307, 6.254, 8.389], [0.969, 5.159, 12.923], [14.078, 4.535, 8.648], [8.476, 1.024, 1.502], [12.412, 0.013, 7.775], [8.093, 5.102, 4.525], [3.117, 1.094, 2.27]], "Si": [[3.855, 13.289, 13.096], [13.294, 12.458, 8.455], [12.854, 0.781, 2.735], [10.006, 1.089, 3.186], [8.186, 10.713, 5.93], [7.082, 5.689, 9.83], [3.693, 1.391, 0.052], [5.45, 3.337, 12.193], [6.915, 1.03, 4.32], [10.667, 10.982, 7.263], [4.861, 10.667, 12.7], [2.527, 3.083, 3.227], [5.412, 12.743, 5.644], [11.294, 0.766, 9.609], [2.318, 5.898, 2.811]]}}, "structure_relaxed_by_dft": {"cubic_cell_side_angstrom": 14.502, "positions_angstrom": {"Se": [[6.951, 6.739, 5.566], [9.198, 0.117, 10.014], [9.092, 5.578, 10.782], [4.279, 4.743, 3.22], [13.349, 8.414, 2.797], [11.282, 13.867, 2.454], [1.574, 1.522, 9.324], [10.198, 5.169, 6.025], [5.173, 5.302, 11.207], [7.741, 8.62, 12.658], [3.291, 8.612, 9.026], [5.973, 14.212, 7.301], [5.415, 14.466, 14.218], [14.404, 2.447, 5.466], [10.871, 0.574, 13.065], [5.962, 10.582, 6.312], [12.821, 2.876, 14.291], [0.721, 12.485, 9.885], [4.324, 12.248, 11.214], [5.495, 5.387, 6.855], [2.494, 9.651, 7.096], [7.571, 4.601, 14.305], [3.348, 8.494, 5.259], [12.037, 5.745, 4.747], [6.74, 2.313, 2.482], [14.186, 11.5, 6.58], [3.672, 2.443, 9.069], [11.773, 11.156, 9.366], [9.399, 8.538, 3.464], [1.466, 10.639, 3.149], [14.218, 0.287, 4.52], [9.041, 12.576, 7.125], [4.586, 8.418, 2.24], [6.999, 4.09, 8.15], [13.37, 10.038, 14.252], [9.433, 13.508, 12.091], [11.681, 2.787, 3.183], [2.01, 8.597, 12.333], [10.734, 6.474, 14.294], [8.22, 8.242, 1.438], [2.858, 7.43, 1.001], [6.991, 10.756, 13.34], [6.614, 7.786, 9.163], [8.367, 8.785, 10.41], [12.63, 0.273, 11.502], [5.071, 1.436, 10.7], [5.505, 1.606, 5.953], [11.731, 9.53, 1.289], [9.795, 4.45, 0.497], [2.207, 2.78, 5.412], [9.459, 9.103, 7.138], [0.882, 4.45, 2.227], [14.037, 3.312, 12.317], [6.4, 6.894, 1.867], [14.03, 12.281, 0.321], [9.197, 3.194, 10.571], [13.754, 7.98, 7.922], [1.434, 7.577, 10.078], [13.985, 7.004, 12.799], [2.111, 0.291, 13.16], [4.378, 8.411, 12.358], [9.056, 1.258, 5.175], [1.578, 5.553, 8.205], [1.933, 13.846, 8.409], [3.962, 3.528, 13.91], [6.59, 13.258, 3.72], [1.536, 7.037, 4.618], [3.314, 12.056, 3.089], [12.068, 11.435, 5.521], [12.404, 8.135, 4.883], [14.271, 1.338, 0.943], [7.462, 2.708, 12.84], [3.346, 11.343, 14.403], [14.151, 12.051, 2.622], [11.053, 2.93, 8.904], [3.209, 12.958, 5.307], [9.055, 10.833, 3.902], [11.871, 6.295, 12.209], [12.555, 6.286, 8.68], [0.974, 5.042, 12.778], [14.231, 4.431, 8.732], [8.53, 1.119, 1.481], [12.6, 0.043, 7.846], [8.311, 5.141, 4.565], [3.07, 1.191, 2.277]], "Si": [[3.76, 13.242, 13.193], [13.406, 12.494, 8.475], [12.942, 0.938, 2.738], [10.072, 1.161, 3.16], [8.239, 10.738, 6.064], [7.019, 5.621, 9.84], [3.632, 1.356, 0.034], [5.359, 3.218, 12.091], [6.956, 0.952, 4.315], [10.711, 11.028, 7.356], [4.772, 10.602, 12.773], [2.56, 3.228, 3.181], [5.441, 12.73, 5.633], [11.395, 0.803, 9.636], [2.431, 6.052, 2.779]]}}, "run_times": ["melt and quench on a learned NEP in LAMMPS, and an anneal on PET-MAD-S 1.6, 6 runs (100 atoms): 1,181 to 1,226 s each on 4 vCPUs (AMD EPYC).", "r²SCAN+rVV10 relaxation in VASP, 6 runs (100 atoms): 349 to 1,732 s each on 16 vCPUs (AMD EPYC, Intel Xeon).", "r²SCAN response to a field in VASP, 3 runs (100 atoms): 1,344 to 3,631 s each on 16 vCPUs (AMD EPYC, Intel Xeon).", "r²SCAN+rVV10 force constants in VASP, 3 runs (100 atoms): 636 to 708 s each on 16 vCPUs (AMD EPYC).", "r²SCAN+rVV10 elastic constants in VASP, 5 runs (100 atoms): 890 to 1,360 s each on 16 vCPUs (AMD EPYC, Intel Xeon).", "HSE06 levels in VASP, 4 runs (100 atoms): 193 to 267 s each on 16 vCPUs (AMD EPYC, Intel Xeon).", "r²SCAN optical spectrum in VASP, 4 runs (100 atoms): 373 to 891 s each on 16 vCPUs (AMD EPYC, Intel Xeon).", "r²SCAN response to a field in VASP, with no result: 6,404 s on 16 vCPUs (AMD EPYC).", "r²SCAN+rVV10 elastic constants in VASP, with no result: 1,311 s on 16 vCPUs (AMD EPYC)."]}